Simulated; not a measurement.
{"formula": "Ba2CaAg2CuF14", "space_group": "C2/c", "property": "electric field gradients and quadrupole couplings", "method": {"name": "r²SCAN+U (U = 3 eV on Cu)", "program": "dft", "known_error": "In our tests on 74 crystals, none a known magnet or with a U, 83 quadrupole couplings lay typically 10% from the measured ones, but small ones can be far off, and in four salts with nearly degenerate d orbitals Fe's Mössbauer splittings were mostly 1.6 to 3 times too large."}, "notes": ["The gradients are for atoms at rest. Vzz is the tensor's principal value of largest size. A coupling is the size of eQVzz/h, for the isotope's tabulated quadrupole moment Q (Stone, IAEA, INDC(NDS)-0833, 2021). A site's number counts its element's sites in the structure's order.", "The gradients are those of the magnetic state, whose order, uneven filling of the orbitals or slight distortion can give a site a gradient or an asymmetry that the structure's symmetry forbids. Where it makes a site's atoms differ, the largest is given. An NQR line leaves out the hyperfine field of that order, which would split it.", "The remaining notes are on the crystal's structure and ground state.", "r²SCAN+U can choose the wrong magnetic order, or give one to a crystal that really has none.", "Where Cu is beyond divalent, the gap and the moments can be false: r²SCAN with a U gave both to LaCuO₃, whose films are paramagnetic metals (Wang et al., arXiv:2504.07369, 2025)."], "caution": "Some of these results are doubtful; see the notes after them.", "structure": {"cell": {"a": 13.907, "b": 5.436, "c": 15.062, "beta": 90.75}, "sites": [["Ag", "8f", 0.12, 0.4756, 0.3759], ["Ba", "8f", 0.1892, 0.426, 0.1225], ["Ca", "4e", 0, 0.9255, 0.25], ["Cu", "4a", 0, 0, 0], ["F", "8f", 0.0171, 0.4143, 0.6595], ["F", "8f", 0.044, 0.0784, 0.1151], ["F", "8f", 0.0838, 0.2864, 0.4917], ["F", "8f", 0.1265, 0.1921, 0.2835], ["F", "8f", 0.1358, 0.2193, 0.9588], ["F", "8f", 0.1628, 0.2915, 0.7736], ["F", "8f", 0.2387, 0.09, 0.5928]], "relaxed_in": "r²SCAN+U (U = 3 eV on Cu)", "starting_structure": "a calculated one from the Materials Project"}, "values": {"sites": {"Ag": {"Vzz_1e21_V_per_m2": -3.57, "asymmetry": 0.53}, "Ba": {"Vzz_1e21_V_per_m2": 4.44, "asymmetry": 0.8, "isotope": "137Ba", "quadrupole_coupling_size_MHz": 25.3, "highest_NQR_line_MHz": 14.0}, "Ca": {"Vzz_1e21_V_per_m2": 2.58, "asymmetry": 0.37, "isotope": "43Ca", "quadrupole_coupling_size_MHz": 2.55, "highest_NQR_line_MHz": 0.539}, "Cu": {"Vzz_1e21_V_per_m2": -21.0, "asymmetry": 0.42, "Vzz_axis": "at 89° to its shortest bond (to F)", "isotope": "63Cu", "quadrupole_coupling_size_MHz": 112, "highest_NQR_line_MHz": 57.5}, "F1": {"Vzz_1e21_V_per_m2": 12.2, "asymmetry": 0.31}, "F2": {"Vzz_1e21_V_per_m2": 9.3, "asymmetry": 0.37}, "F3": {"Vzz_1e21_V_per_m2": 13.6, "asymmetry": 0.57}, "F4": {"Vzz_1e21_V_per_m2": 12.0, "asymmetry": 0.09}, "F5": {"Vzz_1e21_V_per_m2": 11.7, "asymmetry": 0.17}, "F6": {"Vzz_1e21_V_per_m2": 12.2, "asymmetry": 0.08}, "F7": {"Vzz_1e21_V_per_m2": 14.2, "asymmetry": 0.18}}}, "ground_state": {"method": "r²SCAN+U", "program": "dft", "energy_above_hull_meV_per_atom": 26, "magnetic_order": "antiferromagnetic"}, "notes_on_the_results": {"notes": ["By Löwdin's projections, Cu's d orbitals hold 9.14 electrons, and dxy + dx²−y² − (dxz + dyz)/2 − dz² is −0.74, with z along the axis of Vzz. These counts move charge from anions to cations, so they compare only between sites with like neighbours, and to about 0.03 electron. A positive imbalance makes Vzz more positive, but uneven p orbitals, which aren't counted, often outweigh it.", "Where the asymmetry is near 1, Vzz's sign and axis say little.", "The remaining notes are on the crystal's structure and ground state.", "The crystal's relaxation began in space group Cc with 40 atoms in the primitive cell, and ended within 0.03 Å of the higher symmetry of space group C2/c.", "The electrons with a U may settle in several states, and this is the lowest that a search found in this cell.", "The crystal has moments on Ag, which has no U, and in our tests on such compounds the gap in r²SCAN+U was typically a third of HSE06's."]}, "run_times": {"this_property": ["r²SCAN+U single point with electric field gradients (80 atoms, 48 k-points, spin-polarised): 28 min on 16 vCPUs (AMD EPYC).", "r²SCAN+U single point (80 atoms, 48 k-points, spin-polarised): 7.9 min on 32 vCPUs (AMD EPYC).", "Together these used 12 vCPU-hours."]}}